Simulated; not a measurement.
{"material": "Fm-3m CaF₂(111) on phosphorene", "what": "A dielectric film's permittivity, and the inverse capacitance of its ideal interface, calculated in r²SCAN+rVV10", "check_against_measurements": "The interface capacitance from this method failed its check against measurements, so it is only an ideal, abrupt interface's and shouldn't be taken for a real device's. On six measured capacitors it did worse than guessing, being about 60 m²/F too low for two of amorphous Al₂O₃, for which sapphire stood in, and from 7 too low to 9 too high for the others. The permittivities were far better than guessing, but also missed the bars that were set beforehand: the static one through a few crystals with soft modes, and the electronic one narrowly.", "cell": {"method": "Both lattices are from r²SCAN+rVV10 in VASP, and the channel is strained to fit the film. This is the pair's smallest fit, whose faces needn't be those that would grow. The learned potential PET-MAD, with D3's dispersion, relaxed 32 placings and chose the endings and how the two lie, on a thicker channel that was then cut to one layer. r²SCAN+rVV10 in our DFT code then relaxed the stack to 0.01 eV/Å, within any symmetry that it nearly had, and with the channel's furthest plane of atoms held where that potential left it. The DFT runs have no spin. It wasn't searched for unstable modes, and nothing tests whether the two would react.", "film": {"bulk_lattice_lengths_A": [5.427, 5.427, 5.427], "atoms": 147, "thickness_between_outer_atoms_A": 20.3, "plane_at_the_interface_before_relaxing": "7 F"}, "channel": {"bulk_lattice_lengths_A": [3.287, 10.659, 4.484], "atoms": 24, "thickness_between_outer_atoms_A": 2.2, "plane_at_the_interface_before_relaxing": "12 P", "strain_in_the_plane": "+1.1% and −0.1%"}, "shortest_distance_across": "2.96 Å, from the channel's P to the film's F"}, "warnings": ["The film meets the channel with a bare cut of its crystal, whose atoms lack neighbours. A real, passivated face may lie further off, and each Å of vacuum adds 11.3 m²/F."], "definitions": "The permittivity is along the film's normal. For a film of thickness t, 1/C per area is t/(ε ε₀) plus this one interface's inverse capacitance, and a capacitor's other interface adds its own. t counts from where the film would begin if all its atoms had the density of its middle, and each Å by which that plane is moved into the film adds 11.29/ε m²/F. A negative value only means that the film acts thinner than t. The added oxide thickness is the same quantity in Å of SiO₂. The channel's quantum capacitance is left out, and is a further term in series, which can be far larger. Here t counts from 2.08 Å above the channel's highest atom. Our DFT code's own output counts t from the input's dielectric_boundary, midway between the two sides, so it prints another value.", "with_relaxed_ions": {"method": "r²SCAN+rVV10, on 4×2 k-points with 0.026 eV of Fermi–Dirac smearing. A charged sheet over the film draws in 3×10¹² electrons per cm², and the values come from a straight line through the potential's change in the film. The ions relax in its field, at 0 K, with the film free along its normal and in shear but clamped in its plane. Constant forces cancel those that the first relaxation left.", "program": "Our DFT code (PAW, 500 eV)", "known_error": "The permittivity was a median of 4% from measurements at room temperature, on 39 crystals, but four of the five measured above 30 came out 18 to 110% too high. The inverse capacitance failed its check, and in trials on about 40 stacks a thicker film, a tighter relaxation or an electrode's finer k-mesh moved it by up to 0.8 m²/F, but for one that then fell into another structure.", "errors_from_the_lines_bend_and_any_leak_alone": {"permittivity": 0.02, "inverse_capacitance_m2_per_F": 0.04}, "static_permittivity": 6.91, "inverse_interface_capacitance_m2_per_F": 3.8, "added_oxide_thickness_A": 1.3}, "with_frozen_ions": {"method": "r²SCAN+rVV10, on 4×2 k-points with 0.026 eV of Fermi–Dirac smearing. A charged sheet over the film draws in 3×10¹² electrons per cm², and the values come from a straight line through the potential's change in the film. The ions are frozen.", "program": "Our DFT code (PAW, 500 eV)", "known_error": "The permittivity was 5% too high on average, against 36 measured crystals. This inverse capacitance wasn't compared with measurements. A k-mesh twice as fine moved it by up to 0.3 m²/F on ten electrodes. VASP repeated it within 0.5 on five of the six stacks that had a value in both codes.", "errors_from_the_lines_bend_and_any_leak_alone": {"permittivity": 0.0004, "inverse_capacitance_m2_per_F": 0.01}, "electronic_permittivity": 2.21, "inverse_interface_capacitance_m2_per_F": 7.2, "added_oxide_thickness_A": 2.5}, "bulk_crystal": {"method": "The dielectric response of the film's bulk crystal in r²SCAN+rVV10, along the film's normal, at 0 K and in a fixed cell", "program": "our DFT code", "known_error": "Against measurements, the electronic value was 5% too high on average (41 crystals). The static one was a median of 5% off (43), but up to 60% too high where a mode is soft, and over three times too high in rutile.", "pressure_at_this_lattice_GPa": -0.5, "static_permittivity": 7.05, "electronic_permittivity": 2.2}, "structure": {"about": "As relaxed above. The first 147 atoms are the film's.", "cell_in_the_plane_A": [[0.0, 6.647], [-13.431, -3.323]], "symbols": "F Ca F F Ca F F Ca F F Ca F F Ca F F Ca F F Ca F F Ca F F Ca F F Ca F F Ca F F Ca F F Ca F F Ca F F Ca F F Ca F F Ca F F Ca F F Ca F F Ca F F Ca F F Ca F F Ca F F Ca F F Ca F F Ca F F Ca F F Ca F F Ca F F Ca F F Ca F F Ca F F Ca F F Ca F F Ca F F Ca F F Ca F F Ca F F Ca F F Ca F F Ca F F Ca F F Ca F F Ca F F Ca F F Ca F F Ca F F Ca F F Ca F P P P P P P P P P P P P P P P P P P P P P P P P", "positions_A": "-11.56 2.32 31.37; -11.56 0.11 30.58; -9.64 1.22 29.79; -11.56 0.11 28.25; -9.64 1.21 27.46; -11.56 2.32 26.68; -9.64 1.21 25.12; -11.56 2.32 24.34; -11.56 0.11 23.56; -11.56 2.32 21.99; -11.56 0.11 21.22; -9.64 1.21 20.44; -11.56 0.10 18.87; -9.64 1.21 18.09; -11.56 2.32 17.31; -9.64 1.21 15.75; -11.55 2.32 14.97; -11.56 0.11 14.19; -11.55 2.32 12.64; -11.56 0.11 11.86; -9.65 1.20 11.07; -7.72 2.32 31.37; -7.72 0.11 30.58; -5.80 1.22 29.79; -7.72 0.11 28.25; -5.80 1.21 27.46; -7.72 2.32 26.68; -5.80 1.21 25.12; -7.72 2.32 24.34; -7.72 0.11 23.56; -7.72 2.32 21.99; -7.72 0.11 21.22; -5.80 1.21 20.44; -7.72 0.10 18.87; -5.80 1.21 18.09; -7.72 2.32 17.31; -5.80 1.21 15.75; -7.72 2.32 14.97; -7.72 0.10 14.19; -7.71 2.31 12.64; -7.73 0.10 11.85; -5.80 1.21 11.06; -9.64 -1.00 31.37; -9.64 3.43 30.58; -7.72 4.54 29.79; -9.64 3.43 28.25; -7.72 4.54 27.46; -9.64 -1.00 26.68; -7.72 4.54 25.12; -9.64 -1.00 24.34; -9.64 3.43 23.56; -9.64 -1.00 21.99; -9.64 3.43 21.22; -7.72 4.54 20.44; -9.64 3.43 18.87; -7.72 4.54 18.09; -9.64 -1.00 17.31; -7.72 4.53 15.75; -9.64 -1.00 14.97; -9.63 3.42 14.18; -9.64 -1.01 12.64; -9.62 3.42 11.85; -7.70 4.53 11.10; -3.88 2.32 31.37; -3.88 0.11 30.58; -1.96 1.22 29.79; -3.88 0.11 28.25; -1.96 1.21 27.46; -3.88 2.32 26.68; -1.96 1.21 25.12; -3.88 2.32 24.34; -3.88 0.11 23.56; -3.88 2.32 21.99; -3.88 0.11 21.22; -1.96 1.21 20.44; -3.88 0.10 18.87; -1.96 1.21 18.10; -3.88 2.32 17.32; -1.96 1.21 15.75; -3.88 2.32 14.97; -3.88 0.10 14.19; -3.88 2.30 12.65; -3.89 0.10 11.85; -1.95 1.21 11.07; -5.80 -1.00 31.37; -5.80 3.43 30.58; -3.88 4.54 29.79; -5.80 3.43 28.25; -3.88 4.54 27.46; -5.80 -1.00 26.68; -3.88 4.54 25.12; -5.80 -1.00 24.34; -5.80 3.43 23.56; -5.80 -1.00 21.99; -5.80 3.43 21.22; -3.88 4.54 20.44; -5.80 3.43 18.87; -3.88 4.54 18.09; -5.80 -1.00 17.32; -3.88 4.53 15.75; -5.80 -1.00 14.97; -5.80 3.43 14.19; -5.80 -1.00 12.65; -5.79 3.42 11.87; -3.88 4.53 11.12; -13.48 -1.00 31.37; -13.48 3.43 30.58; -11.56 -2.11 29.79; -13.48 3.43 28.25; -11.56 -2.11 27.46; -13.48 -1.00 26.68; -11.56 -2.11 25.12; -13.48 -1.00 24.34; -0.05 0.11 23.56; -13.48 -1.00 21.99; -0.04 0.11 21.22; -11.56 -2.11 20.44; -0.04 0.10 18.87; -11.56 -2.11 18.09; -13.47 -1.00 17.32; -11.55 -2.11 15.75; -13.47 -1.01 14.97; -13.47 3.42 14.19; -13.47 -1.02 12.65; -13.47 3.42 11.85; -11.53 -2.11 11.08; -1.96 5.65 31.37; -1.97 3.43 30.58; -13.48 1.22 29.79; -1.96 3.43 28.25; -0.05 4.54 27.46; -1.96 5.65 26.68; -13.48 1.21 25.12; -1.96 5.65 24.34; -1.96 3.43 23.56; -1.96 5.64 21.99; -1.96 3.43 21.22; -13.48 1.21 20.44; -1.96 3.43 18.87; -0.04 4.54 18.09; -1.96 5.64 17.32; -0.04 4.53 15.75; -1.96 5.64 14.97; -1.96 3.43 14.19; -1.96 5.65 12.64; -1.96 3.43 11.88; -0.06 4.53 11.10; -12.34 -2.30 6.01; -0.37 2.69 6.08; -11.60 -2.29 8.12; -10.10 -0.66 8.18; -7.88 4.35 6.00; -9.34 -0.63 6.07; -7.11 4.35 8.10; -5.63 -0.65 8.18; -3.40 4.35 6.05; -4.85 -0.63 6.07; -2.60 4.35 8.15; -1.15 6.02 8.19; -12.34 1.02 6.11; -0.38 6.01 6.09; -11.54 1.02 8.21; -10.11 2.72 8.20; -7.87 1.03 6.10; -9.34 2.68 6.09; -7.09 1.02 8.20; -5.64 2.71 8.19; -3.38 1.02 6.06; -4.85 2.68 6.09; -2.64 1.02 8.17; -1.15 2.68 8.19"}, "run_times": ["structure search with the learned potential PET-MAD and D3 (195 atoms): 521 s on 16 vCPUs (AMD EPYC).", "r²SCAN+rVV10 relaxation of the stack in our DFT code (171 atoms): 154 s on 32 vCPUs (AMD EPYC).", "r²SCAN+rVV10 gating of the stack with frozen ions in our DFT code (171 atoms): 699 s on 16 vCPUs (AMD EPYC).", "r²SCAN+rVV10 gating of the stack with relaxed ions in our DFT code (171 atoms): 2,029 s on 32 vCPUs (AMD EPYC).", "r²SCAN+rVV10 dielectric response of the bulk crystal in our DFT code (3 atoms): 15 s on 16 vCPUs (AMD EPYC)."]}